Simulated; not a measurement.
{"formula": "Ca2Mn2O7", "space_group": "P-1", "property": "refractive index and optical absorption", "method": {"name": "r²SCAN+U by independent particles, moved to HSE06's gap, without excitons, local fields, phonons or spin–orbit coupling", "program": "dft", "known_error": "We have no test on magnets, and in our tests on 54 other crystals with direct gaps over 1.2 eV, it missed the refractive index measured below the gap by 3% on average."}, "notes": ["In a magnet one shift for all transitions is crude, and those within an ion's own shell, which colour many such crystals, are missing.", "The onsets share the error of HSE06's gap. In our tests on 44 magnetic insulators of 3d metals, HSE06 missed the measured gap, mostly an edge of absorption, by 0.7 eV on average, and was usually too wide.", "Coordinates of k are in the reciprocal axes of the conventional cell.", "The remaining notes are on the crystal's structure and ground state.", "In our tests on oxides, the gap in r²SCAN with a U missed measured ones by 0.5 eV on average, and was about as often too wide as too narrow.", "r²SCAN+U can choose the wrong magnetic order, or give one to a crystal that really has none."], "caution": "The crystal's structure or ground state is in some doubt; see the notes after the results.", "structure": {"cell": {"a": 6.619, "b": 6.881, "c": 6.911, "alpha": 87.23, "beta": 63.37, "gamma": 84.01}, "sites": [["Ca", "2i", 0.2286, 0.4329, 0.23], ["Ca", "2i", 0.2464, 0.8479, 0.8325], ["Mn", "2i", 0.2284, 0.9355, 0.3568], ["Mn", "2i", 0.3034, 0.3406, 0.7352], ["O", "2i", 0.0384, 0.9121, 0.6318], ["O", "2i", 0.1463, 0.1951, 0.9372], ["O", "2i", 0.1619, 0.4459, 0.6029], ["O", "2i", 0.2447, 0.7753, 0.179], ["O", "2i", 0.3743, 0.5157, 0.8533], ["O", "2i", 0.3833, 0.1227, 0.2482], ["O", "2i", 0.4536, 0.7985, 0.4336]], "relaxed_in": "r²SCAN+U (U = 1.7 eV on Mn)", "starting_structure": "a guess, made by putting other elements into another crystal's structure, and relaxing or resizing it with learned potentials"}, "values": {"refractive_index_at_long_wavelengths": 2.11, "electronic_permittivity": 4.45, "refractive_index_at_589_nm": 2.2, "refractive_index_at_589_nm_by_polarisation": {"at 22° from c": 2.16, "at 12° from b": 2.21, "at 43° from a": 2.23}, "birefringence_at_long_wavelengths": 0.055, "birefringence_at_589_nm": 0.068, "abbe_number": 15, "onset_of_direct_absorption_at_1_per_μm_eV": 3.14, "onset_above_band_gap_eV": 0.05, "onset_of_direct_absorption_at_10_per_μm_eV": 3.49, "direct_absorption_at_589_nm_per_μm": 0, "efficiency_of_an_ideal_solar_cell_0.5_μm_thick_by_direct_absorption_percent": 2.7}, "ground_state": {"method": "r²SCAN+U", "program": "dft", "energy_above_hull_meV_per_atom": 104, "magnetic_order": "antiferromagnetic", "kind_of_order_is_decided_in_this_method": false}, "notes_on_the_results": {"notes": ["Every transition is moved up by 1.41 eV, which makes the least direct gap 3.11 eV, as in HSE06. The band gap in HSE06 is 3.09 eV, and without phonons nothing is absorbed between the two.", "The transition across r²SCAN+U's least direct gap, at the zone-boundary point k = (0, 0.5, 0), is weak: its Kane energy 2|p|²/m is 0.02 eV, as a mean over polarisations. No transition at that point up to 3.0 eV higher has a mean Kane energy of 1 eV.", "Some polarisation reaches 1 per μm at 3.11 eV, and at 3.22 eV all of them do, a spread of 0.11 eV. The first polarisation lies at 23° from a and the last at 52° from a, 74° apart.", "Up to 10 eV, the mean ε₂, smoothed, has a peak of 5.6 at 5.9 eV.", "Sunlight (AM1.5G) offers 1.4 mA/cm² above the band gap of 3.09 eV, of which a film 500 nm thick on a mirror, with no reflection at its front, absorbs 1.1. With only the radiative loss of a perfect absorber with that gap, a film's efficiency would be 2.7%.", "The remaining notes are on the crystal's structure and ground state.", "The magnetic order is undecided, since the lowest states are too close to rank with confidence.", "The gap depends on the order: in r²SCAN+U and on the same k-points, another state, with a net moment of 4.0 μB per formula unit, has a gap that is 0.38 eV narrower."]}, "run_times": {"this_property": ["HSE06 single point with band energies (22 atoms, 36 k-points, bands at 7 k-points, spin-polarised): 1.7 min on 16 vCPUs (AMD EPYC).", "r²SCAN+U single point with independent-particle optics, 2 runs (22 atoms, 180 k-points, spin-polarised): 3.3 min (1 k-point for the optics, 71 empty bands) and 44 min (103 empty bands) on 16 vCPUs (AMD EPYC).", "Together these used 13 vCPU-hours."]}}